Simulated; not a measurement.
{"formula": "Ba(OH)Br", "space_group": "Pnma", "property": "electronic permittivity and Born charges", "method": {"name": "HSE06 perturbation theory, with the ions held, on the structure from r²SCAN", "program": "dft", "known_error": "In our tests of HSE06 on 19 crystals without moments, the electronic permittivity was typically 2% from the measured one, and at worst 35% too low, but no tested crystal was molecular or hydrogen-bonded."}, "notes": ["Those differ slightly, which adds to the error of any difference between the runs, and can by itself fail a check.", "The indices and the reflectance, at normal incidence, hold well below the gap and above the vibrations, and the polarisability is by Clausius and Mossotti's relation. A single permittivity is a mean over directions, and the single index and the reflectance follow from the mean electronic permittivity. The principal indices are listed lowest first, and the birefringence is their spread.", "Tensors have x along a and y in the plane of a and b, and a Born tensor is that of the atom at its site's listed position, with a row for each direction of the field.", "The structure's stability wasn't tested in HSE06.", "The remaining notes are on the crystal's structure and ground state.", "The gap in r²SCAN is typically 20 to 30% too narrow, by our tests."], "caution": "Some of these results are doubtful; see the notes after them.", "structure": {"cell": {"a": 7.606, "b": 4.391, "c": 10.523}, "sites": [["Ba", "4c", 0.1966, 0.25, 0.0919], ["O", "4c", 0.3612, 0.25, 0.4624], ["H", "4c", 0.2645, 0.25, 0.4032], ["Br", "4c", 0.4654, 0.25, 0.8227]], "relaxed_in": "r²SCAN", "starting_structure": "a calculated one from the Materials Project"}, "values": {"electronic_permittivity": 2.99, "refractive_index": 1.73, "principal_refractive_indices": [1.707, 1.725, 1.759], "birefringence": 0.052, "reflectance_below_the_gap": 0.072, "electronic_polarisability_Å3_per_formula_unit": 8.37, "electronic_permittivity_tensor": [[2.97, 0, 0], [0, 3.09, 0], [0, 0, 2.91]], "born_charges_e": [{"site": "Ba", "mean": 2.61, "tensor": [[2.59, 0, 0.05], [0, 2.85, 0], [0.05, 0, 2.39]]}, {"site": "O", "mean": -1.67, "tensor": [[-1.62, 0, 0.27], [0, -1.99, 0], [0.31, 0, -1.41]]}, {"site": "H", "mean": 0.33, "tensor": [[0.26, 0, -0.02], [0, 0.5, 0], [-0.05, 0, 0.25]]}, {"site": "Br", "mean": -1.27, "tensor": [[-1.23, 0, -0.09], [0, -1.35, 0], [-0.11, 0, -1.23]]}]}, "ground_state": {"method": "r²SCAN", "program": "dft", "energy_above_hull_meV_per_atom": 0, "magnetic_order": "none"}, "notes_on_the_results": {"notes": ["The field's k-mesh was a little too coarse. So HSE06's response is corrected by two thirds of the change that r²SCAN shows from that mesh to a converged one, since HSE06's electronic permittivity changed by about that share in our tests. Uncorrected, the mean electronic permittivity is 2.97."]}, "run_times": {"this_property": ["HSE06 single point (16 atoms, 8 k-points): 8 s on 16 vCPUs (AMD EPYC).", "HSE06 DFPT permittivity and Born charges with their ground state (16 atoms, 8 k-points): 6.1 min on 16 vCPUs (AMD EPYC).", "r²SCAN DFPT permittivity and Born charges with their ground state (16 atoms, 8 k-points): 61 s on 4 vCPUs (AMD EPYC).", "r²SCAN DFPT permittivity and Born charges with their ground state (16 atoms, 36 k-points, further k-points of its own for the field's response): 15 s on 16 vCPUs (AMD EPYC).", "Together these used 1.8 vCPU-hours."]}}